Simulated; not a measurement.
{"formula": "TiFeNi14", "space_group": "P4/mmm", "property": "magnetocrystalline anisotropy and orbital moments", "method": {"name": "r²SCAN with spin–orbit coupling, in the projected form, by second variation, summed by tetrahedra", "program": "dft", "known_error": "On 20 ferromagnetic metals in our tests, given their measured structures and orders, it had the measured easy direction for 16 and the anisotropy constant within a factor of two for 10, but another order can reverse its sign. r²SCAN has no unique form for spins that can tilt. On 60 random magnets with small cells, in the DFT code but with smearing, older PAW data and coarser k-meshes, the spin–orbit part in its multicollinear form, which we trust less, differed from the projected form's by a median of 21%, and had the other sign for 6. In the projected form, second variation came within 10% of self-consistent runs for 56 of the 58 of those that had both."}, "notes": ["The anisotropy field is 2K/M, the magnetic hardness is √(K/μ₀M²), and the bound on the energy product is for a coercivity as large as that field.", "The anisotropy is for 0 K, and includes the dipolar energy. We haven't tested the orbital moments against measurements.", "An element's sites are numbered as they come in the structure.", "The remaining notes are on the crystal's structure and ground state.", "r²SCAN puts the magnetic metals Cr, Fe and Co too low in energy beside many of their compounds, so one that has been made can seem unstable, most of all where that element is among its competing phases.", "r²SCAN can give a metal moments that are too large, or that the real one lacks, and can choose the wrong order."], "values": {"anisotropy_constant_MJ_per_m3": 0.19, "anisotropy_energy_meV_per_magnetic_atom": 0.014, "easy_axis": "c", "direction_is_clear_of_the_k_point_error": true, "anisotropy_field_T": 0.62, "magnetic_hardness_parameter": 0.64, "bound_on_the_energy_product_kJ_per_m3": 115, "spin_magnetisation_T": 0.76, "orbital_moments_μB": {"spins along c": {"Ti": -0.01, "Fe": 0.053, "Ni1": 0.083, "Ni2": 0.086, "Ni3": 0.042, "Ni4": 0.026, "Ni5": 0.042}, "spins along a": {"Ti": -0.01, "Fe": 0.052, "Ni1": 0.077, "Ni2": 0.081, "Ni3": 0.046, "Ni4": 0.03, "Ni5": 0.037}}}, "structure": {"cell": {"a": 4.972, "c": 7.021}, "sites": [["Ti", "1a", 0, 0, 0], ["Fe", "1c", 0.5, 0.5, 0], ["Ni", "1b", 0, 0, 0.5], ["Ni", "1d", 0.5, 0.5, 0.5], ["Ni", "2e", 0, 0.5, 0.5], ["Ni", "2f", 0, 0.5, 0], ["Ni", "8r", 0.252, 0.252, 0.2539]], "relaxed_in": "r²SCAN", "starting_structure": "a calculated one from the Alexandria database"}, "ground_state": {"method": "r²SCAN", "program": "dft", "energy_above_hull_meV_per_atom": 43, "magnetic_order": "ferromagnetic"}, "notes_on_the_results": {"notes": ["Spin–orbit coupling is added to the collinear state by second variation. In r²SCAN the spin moments within atomic spheres are Ti −0.28, Fe 3.22, Ni1 0.84, Ni2 0.77, Ni3 0.77, Ni4 0.53, Ni5 0.65 μB. The magnetic atoms are taken to be those of Fe, Ni1, Ni2, Ni3, Ni4 and Ni5.", "The easy axis is c. Spins at right angles to it, along a, cost 0.0136 meV per magnetic atom more, so K = 0.189 MJ/m³, to within about 0.041 from the k-points and how they are summed.", "In meV per magnetic atom, the energy along a less that along c is made of +0.0142 from spin–orbit coupling in second variation with smearing, −0.0016 from removing the smearing and +0.0010 from the dipolar fields between the atoms (without a sample's shape). Half the change in each element's spin–orbit energy is Ti +0.0000, Fe −0.0018, Ni +0.0157. That splits what two elements cause together equally between them, and would add up to the first part if second order were exact.", "Orbital moments are means over a site's atoms, projected on orthogonalised (Löwdin) atomic orbitals, in second variation, and positive where parallel to the atom's spin.", "The dipolar part is summed over the spin density of the run without spin–orbit coupling. It leaves out each atom's field on itself, taking an atom to be all the points that lie nearest to it.", "In its projected form, r²SCAN sees the spin density only along the direction that is being tested, so a tilt of the spins away from that direction has no exchange field.", "By the DFT code's own check, the state without spin–orbit coupling may be unstable. No lower one was sought, and it could have another anisotropy.", "The finest k-mesh has 1,728 points. The directions' energies are summed on it by tetrahedra, which have no smearing but converge more slowly with the k-mesh. The density, the spin and orbital moments and the elements' shares have a Gaussian smearing of 0.1 eV. The PAW data and the cutoff, of 561 eV, are the defaults of the DFT code."]}, "run_times": {"this_property": ["r²SCAN single point (16 atoms, 216 k-points, spin-polarised): 79 s on 4 vCPUs (Intel Xeon).", "NumPy and SciPy, dipolar sum over the spin density: 17 s on 4 vCPUs (Intel Xeon).", "r²SCAN single point with force-theorem magnetic anisotropy, continued from the converged state (16 atoms, 216 k-points, 1,728-point k-mesh for the non-self-consistent bands, spin-polarised): 14 min on 4 vCPUs (Intel Xeon).", "Together these used 63 vCPU-minutes."]}}